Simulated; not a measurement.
{"formula": "TaGa3", "space_group": "I4/mmm", "property": "orbital make-up of the electronic states", "method": {"name": "r²SCAN, with Löwdin's projections of the states", "program": "our DFT code", "known_error": "In our tests on 61 crystals, our DFT code and VASP agreed within 0.05 eV on a centre and 1 point on a share nine times in ten, but another choice of orbitals often changes a share by 10 to 60% of itself, and typically moves a centre by 0.1 eV, or by 0.3 for an early metal's d and 0.7 for a metal's p."}, "notes": ["Our DFT code projects the states on free atoms' orbitals, made orthogonal by Löwdin's method, and our own script averages over energy, so counts and shares are approximate.", "A shell's centre is the mean energy of the middle 80% of its filled states, over all its element's atoms, and its marks are the means around their 10% and 90% points. Its count includes its share of the bonds, so a formally empty shell has one too.", "Energies are from the Fermi level, and states are counted down to −17 eV. A shell may have gaps between its marks, so its centre is a mean and needn't be a level. Weight in a distant band can pull a mark far out, and the centre too.", "Densities of states are of both spins, and are converged to about 5%, except beside narrow peaks and in dips. Those at the Fermi level are averaged over about 0.1 eV, so beside a steep edge they take in its tail.", "The rest of the states lies in shells that aren't named, such as most elements' outer s, or in no orbital, as between the atoms. Most metals' empty p shells aren't projected on, so their neighbours' counts and shares take in part of that weight.", "These states are calculated without spin–orbit coupling, which would split Ta 5d."], "structure": {"cell": {"a": 3.789, "c": 8.668}, "sites": [["Ta", "2a", 0, 0, 0], ["Ga", "2b", 0, 0, 0.5], ["Ga", "4d", 0, 0.5, 0.25]], "relaxed_in": "r²SCAN", "starting_structure": "a calculated one from the Materials Project"}, "values": {"filled_shells": {"Ta 5d": {"electrons_per_atom": 4.4, "centre_eV": -2.95, "lower_mark_eV": -7.1, "upper_mark_eV": -0.8}, "Ga 4s": {"electrons_per_atom": 1.0, "centre_eV": -7.44, "lower_mark_eV": -11.4, "upper_mark_eV": -3.4}, "Ga 4p": {"electrons_per_atom": 2.1, "centre_eV": -4.9, "lower_mark_eV": -10.0, "upper_mark_eV": -1.8}}, "states_at_the_fermi_level_per_eV_per_atom": 0.16, "mean_states_per_eV_per_atom_in_ranges_from_the_fermi_level": {"−1.5 to 0 eV": 0.21, "−0.3 to 0 eV": 0.14, "0 to 0.3 eV": 0.17, "0 to 1.5 eV": 0.45}, "shares_at_the_fermi_level_percent": {"Ta 5d": 76, "Ga 4p": 16, "Ga 4s": 4, "the rest": 4}, "states_at_the_fermi_level_per_eV_per_atom_of_its_element": {"Ta 5d": 0.49, "Ga 4s": 0.009, "Ga 4p": 0.035}}, "ground_state": {"method": "r²SCAN", "program": "our DFT code", "energy_above_hull_meV_per_atom": 5, "magnetic_order": "none"}, "notes_on_the_results": {"notes": ["Within 1.5 eV of the Fermi level the density of states, per eV and atom and averaged over about 0.1 eV, is highest (0.70) at +0.65 eV. Within 1.5 eV of the Fermi level it is lowest (0.14) at −0.10 eV."]}, "run_times": {"this_property": ["Our DFT code, r²SCAN single point with density of states (4 atoms, 10×10×10 k-mesh, 19×19×19 k-mesh for the density of states): 20 s on 4 vCPUs (AMD EPYC)."]}}